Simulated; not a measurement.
{"formula": "NaYTe4O10", "space_group": "P4_2/nbc", "property": "relaxed structure and ground state", "method": {"name": "r²SCAN+D4", "program": "dft", "in_general": "The crystal is relaxed with density functional theory in a plane-wave PAW code, using r²SCAN+D4, with spin. That is r²SCAN, a meta-GGA functional, with the D4 correction for dispersion forces. DFT starts from a learned potential's guess (PET-MAD or PET-OMat) where that lies near the starting structure, and from the starting structure too where the guess goes far. A few collinear magnetic orders are tried wherever a moment survives, and the relaxation keeps the starting symmetry unless such an order lowers it. All this is at 0 K, for perfectly ordered crystals, without zero-point energy, spin–orbit coupling or a Hubbard U. D4 adds an attraction between pairs of atoms, whose strength goes by their elements, their numbers of neighbours and their estimated charges, and a term for triples. For many elements the pairs' strength can change abruptly with the number of neighbours, which put steps of up to 40 meV per atom in the energies of their measured crystals as we scaled the cells. Such steps turned up with Be, Na, Mg, K, Ca, Cr, Mn, Fe, Co, Ni, Rb, Sr, Tc, Ru, Pd, In, Sn, Cs, Ba, Eu, Re, Os, Tl and Pb, though seldom with some of them. Smaller ones, of up to about 7 meV per atom, also turned up with some of the other elements, most often Mo and W."}, "notes": ["The dispersion term of r²SCAN+D4 can change abruptly with an atom's number of neighbours. As we scaled measured crystals' cells, this put steps of up to 18 meV per atom in the energies of some with Na. We didn't check this crystal or its elements' references for such a step. One could make its cell and energy wrong."], "structure": {"origin_choice": 2, "cell": {"a": 8.934, "c": 13.377}, "sites": [["Na", "4c", 0.25, 0.25, 0.25], ["Y", "4a", 0.25, 0.25, 0], ["Te", "16k", 0.0352, 0.558, 0.1208], ["O", "8j", 0.5483, 0.5483, 0.25], ["O", "16k", 0.0291, 0.125, 0.9479], ["O", "16k", 0.0929, 0.1699, 0.3712]], "relaxed_in": "r²SCAN+D4", "starting_structure": "a measured one from the Crystallography Open Database", "before_relaxation": {"space_group": "P4_2/nbc", "origin_choice": 2, "cell": {"a": 8.934, "c": 13.485}, "sites": [["Na", "4c", 0.25, 0.25, 0.25], ["Y", "4a", 0.25, 0.25, 0], ["Te", "16k", 0.0348, 0.5557, 0.1218], ["O", "8j", 0.5466, 0.5466, 0.25], ["O", "16k", 0.03, 0.1254, 0.9464], ["O", "16k", 0.0924, 0.1694, 0.3716]]}}, "values": {"volume_Å3_per_atom": 16.68, "density_g_per_cm3": 4.87, "formation_energy_eV_per_atom": -1.723, "band_gap_eV": 3.75, "least_direct_gap_eV": 3.75, "magnetic_order": "none"}, "measured": ["Measured at 298 K: a = 8.934 Å and c = 13.485 Å (Kim et al., Inorganic Chemistry, 2014; COD 4341953). The relaxed volume is 0.8% smaller. In the measured cell, the relaxed fractional coordinates put every atom within 0.03 Å of its measured place."], "notes_on_the_results": {"notes": ["Relaxed NaYTe₄O₁₀: space group P4_2/nbc, 64 atoms in the primitive cell, 16.68 Å³ per atom, 4.87 g/cm³", "Neighbours: Na has 6 O (4 at 2.26 and 2 at 2.55 Å). Y has 8 O (4 at 2.33 and 4 at 2.37 Å). Te has 4 O (3 at 1.86 to 1.98 and 1 at 2.46 Å) [TeO₃ trigonal pyramid]. O1 has 2 Te at 1.98 Å (135° apart) and 1 Na at 2.55 Å. O2 has 2 Te at 1.88 and 2.46 Å and 1 Y at 2.37 Å. O3 has 1 Te at 1.86 Å, 1 Na at 2.26 Å and 1 Y at 2.33 Å. The shortest Na–Y distance is 3.34 Å.", "Formation energy: −1.723 eV per atom, from bcc Na (space group Im-3m), hcp Y (space group P6_3/mmc, ferromagnetic in r²SCAN+D4, unlike the real metal; the moments lower it by about 40 meV per atom), trigonal Te (space group P3_121) and O₂ molecules.", "Magnetism: no moments survive from a start with parallel spins.", "Band gap (r²SCAN+D4): 3.75 eV, direct, at Γ. The valence bands are as high at a point near k = (0, 0, 0.22), to within 0.01 eV. Here k is in the reciprocal axes of the conventional cell."]}, "run_times": {"this_calculation": ["The learned potential PET-MAD, first guess at the structure, which DFT may not use (64 atoms): 19 s on 4 vCPUs (AMD EPYC).", "r²SCAN+D4 single point, 2 runs (64 atoms): 16 s (8 k-points, spin-polarised) and 18 s (36 k-points) on 16 vCPUs (AMD EPYC).", "r²SCAN+D4 relaxation (64 atoms, 8 k-points, 7 steps): 27 s on 16 vCPUs (AMD EPYC).", "r²SCAN+D4 single point with band energies, 2 runs (64 atoms, 8 k-points): 18 s (bands at 14 k-points) and 53 s (bands at 46 k-points) on 16 vCPUs (AMD EPYC).", "Together these used 36 vCPU-minutes."]}}